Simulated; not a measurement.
{"material": "amorphous B₄₄Ge₃₆Si₂₀ oxide", "nominal_atomic_percent": {"B": 15.83, "Ge": 12.95, "O": 64.03, "Si": 7.19}, "how_its_cells_were_made": "The learned potential PET-MAD-S 1.6 cooled 6 melts of about 100 atoms (starting temperature 3400 to 4000 K) at 94 to 110 K/ps, with its pressure corrected to DFT's, to 45% of their starting temperature, and then to 300 K in a few ps. VASP, in r²SCAN+rVV10 without spin, then relaxed each glass's atoms and volume at 0 K. Springs kept the hot anions from pairing. So fast a quench leaves more disorder than a real glass has, and the composition may really crystallise or unmix.", "cell": "Number 6 of 6. One cell's values scatter about the glass's.", "atoms_in_the_cell": {"B": 16, "Ge": 13, "O": 64, "Si": 7}, "structure": {"method": "A learned potential's quench, last relaxed in r²SCAN+rVV10 by our DFT code.", "cubic_cell_side_angstrom": 11.277, "positions_angstrom": {"B": [[9.42, 10.51, 3.51], [1.09, 2.88, 10.02], [4.2, 10.57, 5.11], [8.73, 1.0, 7.3], [10.76, 11.02, 7.37], [5.64, 5.34, 1.56], [1.22, 1.46, 8.02], [10.13, 5.37, 6.95], [2.84, 4.05, 7.44], [9.28, 7.9, 0.91], [4.19, 9.06, 8.2], [1.24, 4.37, 0.64], [0.67, 8.79, 8.11], [6.07, 5.48, 5.11], [3.04, 11.11, 7.25], [11.0, 6.27, 0.71]], "Ge": [[2.5, 6.36, 4.41], [4.19, 3.97, 3.56], [9.06, 3.02, 0.37], [5.76, 10.98, 9.41], [6.75, 4.68, 10.54], [10.9, 9.51, 10.6], [8.79, 0.47, 9.94], [2.7, 6.87, 7.53], [11.04, 10.77, 2.08], [4.3, 1.06, 0.4], [4.92, 8.0, 4.33], [0.81, 4.29, 5.34], [8.03, 1.2, 4.62]], "O": [[0.26, 3.24, 4.05], [9.16, 2.11, 3.68], [7.38, 10.74, 9.99], [3.96, 7.73, 8.37], [2.41, 0.81, 7.94], [9.46, 8.67, 11.07], [2.66, 4.76, 3.69], [3.15, 9.89, 7.87], [4.48, 9.27, 5.45], [5.07, 4.57, 4.93], [8.09, 1.65, 6.3], [1.15, 2.67, 8.69], [10.06, 5.63, 8.27], [0.79, 5.55, 1.19], [0.14, 9.83, 7.42], [3.55, 0.1, 6.01], [1.7, 3.37, 1.47], [0.85, 6.03, 4.89], [10.81, 4.27, 6.53], [9.25, 10.62, 2.13], [1.21, 4.14, 10.55], [10.11, 3.46, 1.69], [2.56, 5.23, 8.1], [5.44, 9.57, 8.44], [4.2, 2.42, 10.56], [10.78, 10.29, 3.8], [5.67, 5.65, 0.22], [10.3, 10.91, 9.76], [3.96, 2.27, 3.64], [3.8, 3.21, 7.96], [6.4, 6.0, 2.48], [0.1, 0.97, 7.43], [7.43, 3.63, 0.52], [9.5, 6.23, 6.08], [8.43, 10.79, 4.4], [8.97, 1.31, 0.18], [6.45, 1.6, 4.09], [5.44, 1.13, 1.72], [10.34, 7.19, 1.49], [3.47, 7.46, 3.43], [9.41, 11.08, 7.1], [4.81, 4.34, 1.97], [0.68, 8.7, 9.49], [7.35, 5.02, 5.22], [0.54, 9.9, 0.78], [2.78, 0.89, 1.21], [9.48, 4.8, 3.8], [8.59, 1.53, 8.56], [9.73, 3.69, 10.18], [4.65, 10.91, 10.76], [8.02, 5.67, 9.91], [1.2, 7.74, 7.41], [3.31, 6.73, 5.91], [0.91, 1.79, 10.85], [4.56, 11.02, 3.88], [5.85, 6.83, 5.23], [6.02, 3.79, 9.24], [0.37, 1.11, 2.1], [5.48, 1.24, 8.58], [2.23, 3.69, 6.24], [8.31, 7.14, 3.89], [6.11, 8.5, 3.13], [10.53, 6.11, 10.72], [8.01, 7.84, 1.39]], "Si": [[8.68, 5.82, 4.75], [9.59, 5.26, 9.74], [10.08, 3.39, 3.33], [5.11, 1.17, 3.31], [1.45, 1.8, 1.11], [4.84, 2.67, 9.07], [7.23, 7.4, 2.72]]}}, "density": {"method": "The volume that VASP's r²SCAN+rVV10 gave after the learned potential's quench.", "known_error": "It was 4% from the measured density (root mean square) in 45 oxide glasses and dense films.", "g_per_cm3": 2.71}, "thermal_conductivity": {"method": "Calculated by the harmonic theory of Allen and Feldman, in r²SCAN+rVV10 without spin, by our plane-wave PAW DFT code. That relaxed the cell's atoms again at its volume, to 0.003 eV/Å, and found its force constants by perturbation theory, at 500 eV and Γ. They were interpolated to 4×4×4 wavevectors, with the long-ranged forces of the Born charges. A mode's diffusivity sums its couplings to the others by the heat flux, and we gave that sum's delta function a Gaussian's standard deviation of 1.7 meV, which is four spacings of the lower half of the modes. The modes have Bose–Einstein statistics, and the structure is frozen at every temperature. Anharmonicity, the long free paths of sound waves, any electrons' heat and a film's interfaces are left out.", "known_error": "It usually reads low, and it failed its check on films. For about 55 bulk oxide glasses at room temperature, it gave a median 0.8 of the measured value, and 0.65 to 1.1 for eight in ten. About a quarter of those were measured as diffusivities, which we multiplied by our own heat capacities. For 19 oxide and nitride films the median was 0.8 too, but that range was 0.5 to 1.6, and it predicted the changes between one laboratory's films no better than assuming none. In–Zn and In–Ga–Zn oxides read 0.45 to 0.75, and no oxide of Hf or Zr could be checked. Other temperatures are nearly unchecked, and the cold values can be much lower still, as Si₃N₄'s was at 100 K.", "at_300_k_w_per_m_k": 0.48, "along_x_y_and_z_at_300_k_w_per_m_k": [0.486, 0.442, 0.512], "by_temperature_w_per_m_k": {"100 K": 0.294, "150 K": 0.37, "200 K": 0.418, "250 K": 0.453, "300 K": 0.48, "400 K": 0.521, "500 K": 0.551, "600 K": 0.573}}, "dielectric_response": {"method": "Perturbation theory in r²SCAN+rVV10 by our DFT code, on a shifted 2×2×2 mesh, with the ions' part from the harmonic modes at Γ. One soft mode can dominate that part in a cell.", "known_error": "These weren't themselves checked against measurements. In 356 oxide cells both constants were a median 2% above those of a method in VASP, whose static constant erred by about 25% against measured oxides. That one was 1.6 to 1.8 times too high for five of nine films with much La or Zr, and only 0.4 to 0.6 of the four highest measured constants, those of Nb₂O₅, SrTa₂O₆, LaLuO₃ and a bismuth borate.", "electronic_dielectric_constant": 2.32, "static_dielectric_constant": 4.21, "mean_born_charges_e": {"B": 2.24, "Ge": 3.11, "O": -1.55, "Si": 3.28}}, "run_times": ["r²SCAN+rVV10 relaxation, perturbation theory with a field and Allen–Feldman sums in our DFT code (100 atoms): 487 s on 16 vCPUs (AMD EPYC)."]}